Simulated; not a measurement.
{"formula": "TlSnBr2F", "space_group": "P2_1/m", "property": "relaxed structure and formation energy", "method": {"name": "r²SCAN+rVV10", "program": "our DFT code", "known_error": "On layered crystals in our tests, it missed measured formation enthalpies by 0.08 eV per atom and volumes by 1.9% on average. Its competing phases and elements may have used any of our builds. Put on one zero, their energies agreed within 0.13 meV per atom in nine of ten, but about one magnetic run in fifty ended in another state."}, "notes": ["A learned potential took the relaxation's first steps, and DFT finished it. No distortion of lower symmetry was looked for, except any that an order of spins or orbitals brings, so the crystal may be unstable against one.", "The values with spin–orbit coupling rest on a further run, with no atom moved. All the others leave it out. In our tests on six compounds, our DFT code and VASP differed by 0.01 eV per atom on average in the coupling's effect on the formation energy.", "The hull is built from a list of measured and predicted phases of these elements, in the same method. Most of those were relaxed by a learned potential and then loosely by DFT, which in a few left the potential's cell as it was.", "Without spin–orbit coupling, which lowers free atoms of Tl, Pb, Bi and Po, the cohesive energy is too high.", "A label such as Br1 counts that element's sites, in the structure's order.", "Our list of phases has no other structure of this formula, so none was compared.", "Without spin–orbit coupling, the gap in r²SCAN+rVV10 of a halide of Tl or Pb is typically about 10% too narrow.", "With spin–orbit coupling a gap in r²SCAN+rVV10 is usually too narrow, so it needn't be nearer the real one than the gap without."], "values": {"formation_energy_eV_per_atom": -1.357, "energy_above_hull_meV_per_atom": 24, "cohesive_energy_eV_per_atom": 3.29, "band_gap_eV": 2.84, "gap_is_direct": false, "least_direct_gap_eV": 2.93, "density_g_per_cm3": 6.09, "volume_Å3_per_atom": 27.35, "magnetic_order": "none", "formation_energy_with_spin_orbit_eV_per_atom": -1.313, "band_gap_with_spin_orbit_eV": 2.7, "least_direct_gap_with_spin_orbit_eV": 2.79, "dimensions_of_bonding": 2, "is_polar": false, "nearest_neighbours_Å": {"Sn–F": 2.05, "Tl–F": 2.82, "Sn–Br": 2.94}, "neighbours": {"Tl": "3 F (2 at 2.82 and 1 at 2.92 Å) and 5 Br (1 at 3.37, 2 at 3.39 and 2 at 3.44 Å) [1 more Br at 3.93 Å]", "Sn": "1 F at 2.05 Å and 4 Br (2 at 2.94 and 2 at 2.99 Å)", "Br1": "2 Sn at 2.94 Å (94° apart) and 2 Tl at 3.44 Å", "Br2": "2 Sn at 2.99 Å (92° apart) and 3 Tl (1 at 3.37 and 2 at 3.39 Å)", "F": "1 Sn at 2.05 Å and 3 Tl (2 at 2.82 and 1 at 2.92 Å)"}, "shortest_distances_of_other_pairs_Å": {"Sn–Sn": 3.68}, "lowest_mixture_of_other_formulas": [{"formula": "Tl3SnBr5", "space_group": "P2_12_12_1", "share_of_atoms": 0.6, "formation_energy_eV_per_atom": -0.927, "structure_is_by_analogy": true}, {"formula": "Sn2BrF3", "space_group": "P2_13", "share_of_atoms": 0.4, "formation_energy_eV_per_atom": -2.063, "structure_is_by_analogy": true}], "energy_above_that_mixture_meV_per_atom": 24}, "structure": {"cell": {"a": 8.053, "b": 4.293, "c": 8.325, "beta": 108.12}, "sites": [["Tl", "2e", 0.1653, 0.25, 0.3698], ["Sn", "2e", 0.6403, 0.25, 0.1667], ["Br", "2e", 0.1343, 0.25, 0.8892], ["Br", "2e", 0.5376, 0.25, 0.6971], ["F", "2e", 0.8155, 0.25, 0.4059]], "relaxed_in": "r²SCAN+rVV10", "before_relaxation": {"source": "a calculated one from the Alexandria database", "space_group": "P2_1/m", "cell": {"a": 8.27, "b": 4.353, "c": 9.059, "beta": 108.73}, "sites": [["Tl", "2e", 0.1809, 0.25, 0.3872], ["Sn", "2e", 0.6516, 0.25, 0.1759], ["Br", "2e", 0.1243, 0.25, 0.8656], ["Br", "2e", 0.5392, 0.25, 0.7109], ["F", "2e", 0.8141, 0.25, 0.4067]]}}, "notes_on_the_results": {"notes": ["Through its 5 Br and 3 F, Tl shares faces with 2 Tl and 1 Sn, edges with 4 Tl and 3 Sn, and corners with 4 Sn. Through its 4 Br and 1 F, Sn shares a face with 1 Tl, edges with 3 Tl and 2 Sn, and corners with 4 Tl.", "The strongest bonds, judged by their lengths, form layers, and the shortest contact between those is Sn–Sn at 3.68 Å.", "The formation energy is relative to hcp Tl, grey Sn, solid Br₂ and F₂ molecules.", "No moments survive from a start with parallel spins.", "The band gap is indirect, from Γ to the zone-boundary point k = (0, 0.5, 0.5). The least direct gap lies at the zone-boundary point k = (0.5, 0, −0.5). Here k is in the reciprocal axes of the conventional cell."]}, "run_times": {"relaxation_and_ground_state": ["The learned potential PET-MAD, first guess at the structure, which DFT may not use (10 atoms): 15 s on 4 vCPUs (Intel Xeon).", "Our DFT code, r²SCAN+rVV10 single point, 2 runs (10 atoms): 8 s (24 k-points) and 17 s (32 k-points, spin-polarised) on 4 vCPUs (Intel Xeon).", "Our DFT code, r²SCAN+rVV10 relaxation, 2 runs (10 atoms): 6 s (144 k-points, 2 steps) and 11 s (32 k-points, 8 steps) on 16 vCPUs (Intel Xeon).", "Our DFT code, r²SCAN+rVV10 single point with band energies, 2 runs (10 atoms, 36 k-points): 7 s (bands at 96 k-points) and 7 s (bands at 53 k-points) on 16 vCPUs (Intel Xeon).", "Our DFT code, r²SCAN+rVV10 single point with band energies (10 atoms, 36 k-points, bands at 11 k-points): 10 s on 4 vCPUs (Intel Xeon).", "Our DFT code, r²SCAN+rVV10+SOC single point with band energies, 2 runs (10 atoms, 24 k-points): 9 s (bands at 13 k-points) and 9 s (with a search for the band edges over many further k-points) on 16 vCPUs (Intel Xeon).", "Together these used 16 vCPU-minutes."]}}